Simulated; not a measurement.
{"formula": "Mg6Pt5", "space_group": "Cmmm", "property": "orbital make-up of the electronic states", "method": {"name": "r²SCAN, with Löwdin's projections of the states", "program": "our DFT code", "known_error": "In our tests on 61 crystals, our DFT code and VASP agreed within 0.05 eV on a centre and 1 point on a share nine times in ten, but another choice of orbitals often changes a share by 10 to 60% of itself, and typically moves a centre by 0.1 eV, or by 0.3 for an early metal's d and 0.7 for a metal's p."}, "notes": ["Our DFT code projects the states on free atoms' orbitals, made orthogonal by Löwdin's method, and our own script averages over energy, so counts and shares are approximate.", "A shell's centre is the mean energy of the middle 80% of its filled states, over all its element's atoms, and its marks are the means around their 10% and 90% points. Its count includes its share of the bonds, so a formally empty shell has one too.", "Energies are from the Fermi level, and states are counted down to −12 eV. A shell may have gaps between its marks, so its centre is a mean and needn't be a level. Weight in a distant band can pull a mark far out, and the centre too.", "Densities of states are of both spins, and are converged to about 5%, except beside narrow peaks and in dips. Those at the Fermi level are averaged over about 0.1 eV, so beside a steep edge they take in its tail.", "These states are calculated without spin–orbit coupling, which would split Pt 5d."], "caution": "Some of these results are doubtful; see the notes after them.", "structure": {"cell": {"a": 4.514, "b": 13.547, "c": 6.013}, "sites": [["Mg", "4k", 0, 0, 0.2568], ["Mg", "8n", 0, 0.3347, 0.2507], ["Pt", "2b", 0.5, 0, 0], ["Pt", "4i", 0, 0.1638, 0], ["Pt", "4j", 0, 0.1676, 0.5]], "relaxed_in": "r²SCAN", "starting_structure": "a calculated one from the Alexandria database"}, "values": {"filled_shells": {"Pt 5d": {"electrons_per_atom": 9.5, "centre_eV": -3.3, "lower_mark_eV": -4.8, "upper_mark_eV": -2.0}}, "states_at_the_fermi_level_per_eV_per_atom": 0.3, "mean_states_per_eV_per_atom_in_ranges_from_the_fermi_level": {"−1.5 to 0 eV": 0.27, "−0.3 to 0 eV": 0.34, "0 to 0.3 eV": 0.28, "0 to 1.5 eV": 0.3}, "shares_at_the_fermi_level_percent": {"Pt 5d": 29, "the rest": 71}, "states_at_the_fermi_level_per_eV_per_atom_of_its_element": {"Pt 5d": 0.19}}, "ground_state": {"method": "r²SCAN", "program": "our DFT code", "energy_above_hull_meV_per_atom": 39, "magnetic_order": "none"}, "notes_on_the_results": {"notes": ["Within 1.5 eV of the Fermi level the density of states, per eV and atom and averaged over about 0.1 eV, is highest (0.36) at +1.00 eV. Within 1.5 eV of the Fermi level it is lowest (0.22) at −0.75 eV.", "The rest of the states lies in shells that aren't named, such as most elements' outer s, or in no orbital, as between the atoms. At the Fermi level it is so large that the named shells are a poor description. Most metals' empty p shells aren't projected on, so their neighbours' counts and shares take in part of that weight."]}, "run_times": {"this_property": ["Our DFT code, r²SCAN single point with density of states (11 atoms, 384 k-points, 2,475-point k-mesh for the density of states): 26 s on 16 vCPUs (AMD EPYC)."]}}